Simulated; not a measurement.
{"formula": "CsNaSnF6", "space_group": "Pbcn", "property": "electric field gradients and quadrupole couplings", "method": {"name": "r²SCAN", "program": "dft", "known_error": "In our tests on 74 crystals, 83 quadrupole couplings of various elements lay typically 10% from the measured ones, and within 25% four times in five, though small ones can be far off."}, "notes": ["The gradients are for atoms at rest. Vzz is the tensor's principal value of largest size. A coupling is the size of eQVzz/h, for the isotope's tabulated quadrupole moment Q (Stone, IAEA, INDC(NDS)-0833, 2021). A site's number counts its element's sites in the structure's order.", "Spin–orbit coupling is left out, which can move the gradients at and beside Sn. In our tests it moved some heavy elements' by next to nothing, and Bi's in Bi₂Se₃ by over half.", "The remaining notes are on the crystal's structure and ground state.", "The gap of a halide in r²SCAN is typically 25 to 35% too narrow, by our tests."], "caution": "Some of these results are doubtful; see the notes after them.", "values": {"sites": {"Cs1": {"Vzz_1e21_V_per_m2": -3.02, "asymmetry": 0.85, "isotope": "133Cs", "quadrupole_coupling_size_MHz": 0.251, "highest_NQR_line_MHz": 0.05}, "Cs2": {"Vzz_1e21_V_per_m2": -2.2, "asymmetry": 0.86, "isotope": "133Cs", "quadrupole_coupling_size_MHz": 0.183, "highest_NQR_line_MHz": 0.036}, "Na": {"Vzz_1e21_V_per_m2": 0.25, "asymmetry": 0.49, "Vzz_axis": "at 78° to its shortest bond (to F)", "isotope": "23Na", "quadrupole_coupling_size_MHz": 0.626, "highest_NQR_line_MHz": 0.325}, "Sn": {"Vzz_1e21_V_per_m2": 2.47, "asymmetry": 0.57}, "F1": {"Vzz_1e21_V_per_m2": 11.6, "asymmetry": 0.06}, "F2": {"Vzz_1e21_V_per_m2": 11.5, "asymmetry": 0.03}, "F3": {"Vzz_1e21_V_per_m2": 10.7, "asymmetry": 0.11}, "F4": {"Vzz_1e21_V_per_m2": 10.8, "asymmetry": 0.11}, "F5": {"Vzz_1e21_V_per_m2": 10.8, "asymmetry": 0.13}, "F6": {"Vzz_1e21_V_per_m2": 10.1, "asymmetry": 0.13}}}, "structure": {"cell": {"a": 8.306, "b": 13.383, "c": 11.128}, "sites": [["Cs", "4c", 0, 0.0679, 0.25], ["Cs", "4c", 0, 0.6136, 0.25], ["Na", "8d", 0.2482, 0.358, 0.0733], ["Sn", "8d", 0.2492, 0.3604, 0.4261], ["F", "8d", 0.0193, 0.3787, 0.4625], ["F", "8d", 0.0199, 0.1562, 0.8899], ["F", "8d", 0.2038, 0.0028, 0.9825], ["F", "8d", 0.2159, 0.2191, 0.3803], ["F", "8d", 0.2145, 0.414, 0.2625], ["F", "8d", 0.2205, 0.1888, 0.0931]], "relaxed_in": "r²SCAN", "starting_structure": "a measured one from the Crystallography Open Database"}, "ground_state": {"method": "r²SCAN", "program": "dft", "energy_above_hull_meV_per_atom": 0, "magnetic_order": "none"}, "notes_on_the_results": {"notes": ["Where the asymmetry is near 1, Vzz's sign and axis say little."]}, "run_times": {"this_property": ["r²SCAN single point with electric field gradients (72 atoms, 36 k-points): 36 s on 16 vCPUs (Intel Xeon)."]}}